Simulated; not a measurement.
{"formula": "BaWO4", "space_group": "I4_1/a", "property": "relaxed structure and ground state", "method": {"name": "AM05", "program": "VASP 6.6.1", "in_general": "The crystal is relaxed with density functional theory in VASP, a plane-wave PAW code, using AM05, a GGA functional, with spin. DFT starts from a learned potential's guess (PET-MAD or PET-OMat) where that lies near the starting structure, and from the starting structure too where the guess goes far. A few collinear magnetic orders are tried wherever a moment survives, and the relaxation keeps the starting symmetry unless such an order lowers it. All this is at 0 K, for perfectly ordered crystals, without zero-point energy, spin–orbit coupling, a Hubbard U or long-range dispersion forces. VASP gives the energies, forces and stresses, and our own optimiser moves the atoms and the cell, with the stress corrected for the finite cutoff."}, "structure": {"origin_choice": 2, "cell": {"a": 5.636, "c": 12.684}, "sites": [["Ba", "4a", 0, 0.25, 0.125], ["W", "4b", 0, 0.25, 0.625], ["O", "16f", 0.1247, 0.0183, 0.7036]], "relaxed_in": "AM05", "starting_structure": "a calculated one from the Materials Project", "before_relaxation": {"space_group": "I4_1/a", "origin_choice": 2, "cell": {"a": 5.667, "c": 12.739}, "sites": [["Ba", "4a", 0, 0.25, 0.125], ["W", "4b", 0, 0.25, 0.625], ["O", "16f", 0.1255, 0.0193, 0.7036]]}}, "values": {"volume_Å3_per_atom": 16.79, "density_g_per_cm3": 6.35, "band_gap_eV": 4.75, "least_direct_gap_eV": 4.78, "magnetic_order": "none"}, "notes_on_the_results": {"notes": ["Relaxed BaWO₄: space group I4_1/a, 12 atoms in the primitive cell, 16.79 Å³ per atom, 6.35 g/cm³", "Neighbours: Ba has 8 O (4 at 2.74 and 4 at 2.78 Å) [BaO₈ triangular dodecahedron]. W has 4 O at 1.79 Å [WO₄ tetrahedron]. O has 1 W at 1.79 Å and 2 Ba at 2.74 and 2.78 Å. The shortest Ba–W distance is 3.99 Å.", "Elemental O couldn't be calculated in AM05, so there is no formation energy.", "Magnetism: no moments survive from a start with parallel spins.", "Band gap (AM05): 4.75 eV, indirect, from Γ to the zone-boundary point k = (0, 0, 1). The least direct gap is 4.78 eV, at Γ. Here k is in the reciprocal axes of the conventional cell."]}, "run_times": {"this_calculation": ["VASP, AM05 single point, 2 runs (12 atoms): 44 s (32 k-points, spin-polarised, light settings) and 2.5 min (128 k-points) on 16 vCPUs.", "The learned potential PET-OMat, finite-difference Hessian to precondition DFT's relaxation (12 atoms): 11 s on 4 vCPUs (AMD EPYC).", "VASP, AM05 relaxation (12 atoms, 32 k-points, 5 steps): 4.0 min on 16 vCPUs (AMD EPYC).", "VASP, AM05 single point with band energies (12 atoms, 4×4×4 k-mesh, bands at 50 k-points): 4.1 min on 16 vCPUs (AMD EPYC).", "Together these used 3.0 vCPU-hours."]}}